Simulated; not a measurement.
{"series": "A free film of a compound in the phase polar orthorhombic (Pca2₁) with (111) faces, 3 layers of cations thick, at its crystal's own lattice, with 1 × (F⁻ added on the polarisation's positive face and O replaced by F on its negative one) in the cell", "what_changes": "the compound", "about": "These values are gathered from the members' own records, and the series may have further members that aren't given here. A pair of members is compared in the methods that have both. The methods disagree on it if two put it in opposite orders, each by more than any stated margin, and it's otherwise too close to tell if one is within that margin. Signs are counted likewise. A percentage is null where the mean size is within the margin. Agreement between methods doesn't show that they're right.", "quantities": [{"quantity": "the mean surface energy of its two faces, against free HF and H2O at 0 K, in J/m²", "methods_and_checks": ["Single points, in VASP unless another code is named, on r²SCAN+rVV10 structures that the learned potential PET-MAD searched, at 0 K with static nuclei. One-shot HSE06 is HSE06's energy and levels on r²SCAN+rVV10's orbitals, without self-consistency. It hasn't been checked against measurements. A search with twice the effort, from another seed, found a lower form, by over 0.02 J/m², in 3 of 34 films with an ending or moved ions that keep their phase. The largest gain was 0.09 J/m², or 8% of their mean surface energy. The records give the forms so found, but a film with no such start may have missed as much."], "members": [{"member": "HfO2", "r²SCAN+rVV10": 1.121, "r²SCAN": 0.886, "PBEsol": 0.852, "LDA": 1.044, "one-shot HSE06": 0.793, "HSE06": 0.789}, {"member": "ZrO2", "r²SCAN+rVV10": 0.998, "r²SCAN": 0.784, "PBEsol": 0.776, "LDA": 0.96, "one-shot HSE06": 0.729, "HSE06": 0.727}, {"member": "Hf0.5Zr0.5O2", "r²SCAN+rVV10": 1.057, "r²SCAN": 0.833, "PBEsol": 0.814, "LDA": 1.002, "one-shot HSE06": 0.764, "HSE06": 0.762}], "agreement": {"margin": 0.02, "all methods": {"on_each_member's_sign": {"agree": 3, "disagree": 0}, "on_each_pair's_order": {"agree": 3, "disagree": 0}}, "r²SCAN against r²SCAN+rVV10": {"on_each_member's_sign": {"agree": 3, "disagree": 0}, "on_each_pair's_order": {"agree": 3, "disagree": 0}, "mean_difference": -0.224, "mean_absolute_difference_as_percent_of_the_mean_size": 21.2, "mean_absolute_difference_in_changes_between_members_as_percent_of_their_mean_size": 17.1}, "PBEsol against r²SCAN+rVV10": {"on_each_member's_sign": {"agree": 3, "disagree": 0}, "on_each_pair's_order": {"agree": 3, "disagree": 0}, "mean_difference": -0.245, "mean_absolute_difference_as_percent_of_the_mean_size": 23.1, "mean_absolute_difference_in_changes_between_members_as_percent_of_their_mean_size": 38.2}, "LDA against r²SCAN+rVV10": {"on_each_member's_sign": {"agree": 3, "disagree": 0}, "on_each_pair's_order": {"agree": 3, "disagree": 0}, "mean_difference": -0.0567, "mean_absolute_difference_as_percent_of_the_mean_size": 5.4, "mean_absolute_difference_in_changes_between_members_as_percent_of_their_mean_size": 31.7}, "one-shot HSE06 against r²SCAN+rVV10": {"on_each_member's_sign": {"agree": 3, "disagree": 0}, "on_each_pair's_order": {"agree": 3, "disagree": 0}, "mean_difference": -0.297, "mean_absolute_difference_as_percent_of_the_mean_size": 28.0, "mean_absolute_difference_in_changes_between_members_as_percent_of_their_mean_size": 48.0}, "HSE06 against r²SCAN+rVV10": {"on_each_member's_sign": {"agree": 3, "disagree": 0}, "on_each_pair's_order": {"agree": 3, "disagree": 0}, "mean_difference": -0.299, "mean_absolute_difference_as_percent_of_the_mean_size": 28.3, "mean_absolute_difference_in_changes_between_members_as_percent_of_their_mean_size": 49.6}}}, {"quantity": "the film's energy over the compound's usual crystal, against free HF and H2O at 0 K, in meV per cation", "methods_and_checks": ["Single points, in VASP unless another code is named, on r²SCAN+rVV10 structures that the learned potential PET-MAD searched, at 0 K with static nuclei. One-shot HSE06 is HSE06's energy and levels on r²SCAN+rVV10's orbitals, without self-consistency. It hasn't been checked against measurements. A search with twice the effort, from another seed, found a lower form, by over 0.02 J/m², in 3 of 34 films with an ending or moved ions that keep their phase. The largest gain was 0.09 J/m², or 8% of their mean surface energy. The records give the forms so found, but a film with no such start may have missed as much."], "members": [{"member": "HfO2", "r²SCAN+rVV10": 568.8, "r²SCAN": 475.7, "PBEsol": 458.3, "LDA": 536.6, "one-shot HSE06": 442.3, "HSE06": 441.2}, {"member": "ZrO2", "r²SCAN+rVV10": 510.0, "r²SCAN": 423.4, "PBEsol": 421.7, "LDA": 497.0, "one-shot HSE06": 409.4, "HSE06": 408.9}, {"member": "Hf0.5Zr0.5O2", "r²SCAN+rVV10": 537.6, "r²SCAN": 447.9, "PBEsol": 439.6, "LDA": 516.4, "one-shot HSE06": 427.0, "HSE06": 426.2}], "agreement": {"margin": 3.0, "all methods": {"on_each_member's_sign": {"agree": 3, "disagree": 0}, "on_each_pair's_order": {"agree": 3, "disagree": 0}}, "r²SCAN against r²SCAN+rVV10": {"on_each_member's_sign": {"agree": 3, "disagree": 0}, "on_each_pair's_order": {"agree": 3, "disagree": 0}, "mean_difference": -89.8, "mean_absolute_difference_as_percent_of_the_mean_size": 16.7, "mean_absolute_difference_in_changes_between_members_as_percent_of_their_mean_size": 11.1}, "PBEsol against r²SCAN+rVV10": {"on_each_member's_sign": {"agree": 3, "disagree": 0}, "on_each_pair's_order": {"agree": 3, "disagree": 0}, "mean_difference": -98.9, "mean_absolute_difference_as_percent_of_the_mean_size": 18.4, "mean_absolute_difference_in_changes_between_members_as_percent_of_their_mean_size": 37.8}, "LDA against r²SCAN+rVV10": {"on_each_member's_sign": {"agree": 3, "disagree": 0}, "on_each_pair's_order": {"agree": 3, "disagree": 0}, "mean_difference": -22.1, "mean_absolute_difference_as_percent_of_the_mean_size": 4.1, "mean_absolute_difference_in_changes_between_members_as_percent_of_their_mean_size": 32.7}, "one-shot HSE06 against r²SCAN+rVV10": {"on_each_member's_sign": {"agree": 3, "disagree": 0}, "on_each_pair's_order": {"agree": 3, "disagree": 0}, "mean_difference": -113.0, "mean_absolute_difference_as_percent_of_the_mean_size": 20.9, "mean_absolute_difference_in_changes_between_members_as_percent_of_their_mean_size": 44.0}, "HSE06 against r²SCAN+rVV10": {"on_each_member's_sign": {"agree": 3, "disagree": 0}, "on_each_pair's_order": {"agree": 3, "disagree": 0}, "mean_difference": -113.0, "mean_absolute_difference_as_percent_of_the_mean_size": 21.0, "mean_absolute_difference_in_changes_between_members_as_percent_of_their_mean_size": 45.1}}}, {"quantity": "the film's gap, in eV", "methods_and_checks": ["Single points, in VASP unless another code is named, on r²SCAN+rVV10 structures that the learned potential PET-MAD searched, at 0 K with static nuclei. One-shot HSE06 is HSE06's energy and levels on r²SCAN+rVV10's orbitals, without self-consistency. The crystals' ionisation energies in HSE06, one-shot or self-consistent, against 9 from photoemission on oxides and GaN: 7% off on average (our mark is 10%), and 3 are too large in size; the changes between them are 71% off (mark 50%), and 24 of 27 go the right way. This missed our marks. A search with twice the effort, from another seed, found a lower form, by over 0.02 J/m², in 3 of 34 films with an ending or moved ions that keep their phase. The largest gain was 0.09 J/m², or 8% of their mean surface energy. The records give the forms so found, but a film with no such start may have missed as much. One-shot gaps are wider than self-consistent ones by 10% in TiO2, 32% in CeO2, and within 5% of them in our other compounds that had both."], "members": [{"member": "HfO2", "r²SCAN+rVV10": 4.63, "one-shot HSE06": 5.86, "HSE06": 5.77}, {"member": "ZrO2", "r²SCAN+rVV10": 4.23, "one-shot HSE06": 5.44, "HSE06": 5.35}, {"member": "Hf0.5Zr0.5O2", "r²SCAN+rVV10": 4.29, "one-shot HSE06": 5.51, "HSE06": 5.42}], "agreement": {"margin": 0.05, "all methods": {"on_each_member's_sign": {"agree": 3, "disagree": 0}, "on_each_pair's_order": {"agree": 3, "disagree": 0}}, "one-shot HSE06 against r²SCAN+rVV10": {"on_each_member's_sign": {"agree": 3, "disagree": 0}, "on_each_pair's_order": {"agree": 3, "disagree": 0}, "mean_difference": 1.22, "mean_absolute_difference_as_percent_of_the_mean_size": 27.8, "mean_absolute_difference_in_changes_between_members_as_percent_of_their_mean_size": 5.0}, "HSE06 against r²SCAN+rVV10": {"on_each_member's_sign": {"agree": 3, "disagree": 0}, "on_each_pair's_order": {"agree": 3, "disagree": 0}, "mean_difference": 1.13, "mean_absolute_difference_as_percent_of_the_mean_size": 25.8, "mean_absolute_difference_in_changes_between_members_as_percent_of_their_mean_size": 5.0}}}, {"quantity": "the crystal's ionisation energy through the film's faces, as their mean, in eV", "methods_and_checks": ["Single points, in VASP unless another code is named, on r²SCAN+rVV10 structures that the learned potential PET-MAD searched, at 0 K with static nuclei. One-shot HSE06 is HSE06's energy and levels on r²SCAN+rVV10's orbitals, without self-consistency. The crystals' ionisation energies in HSE06, one-shot or self-consistent, against 9 from photoemission on oxides and GaN: 7% off on average (our mark is 10%), and 3 are too large in size; the changes between them are 71% off (mark 50%), and 24 of 27 go the right way. This missed our marks. A search with twice the effort, from another seed, found a lower form, by over 0.02 J/m², in 3 of 34 films with an ending or moved ions that keep their phase. The largest gain was 0.09 J/m², or 8% of their mean surface energy. The records give the forms so found, but a film with no such start may have missed as much. One-shot gaps are wider than self-consistent ones by 10% in TiO2, 32% in CeO2, and within 5% of them in our other compounds that had both."], "members": [{"member": "HfO2", "r²SCAN+rVV10": 7.64, "one-shot HSE06": 8.4, "HSE06": 8.38}, {"member": "ZrO2", "r²SCAN+rVV10": 7.43, "one-shot HSE06": 8.17, "HSE06": 8.15}, {"member": "Hf0.5Zr0.5O2", "r²SCAN+rVV10": 7.49, "one-shot HSE06": 8.24, "HSE06": 8.22}], "agreement": {"margin": 0.05, "all methods": {"on_each_member's_sign": {"agree": 3, "disagree": 0}, "on_each_pair's_order": {"agree": 3, "disagree": 0}}, "one-shot HSE06 against r²SCAN+rVV10": {"on_each_member's_sign": {"agree": 3, "disagree": 0}, "on_each_pair's_order": {"agree": 3, "disagree": 0}, "mean_difference": 0.75, "mean_absolute_difference_as_percent_of_the_mean_size": 10.0, "mean_absolute_difference_in_changes_between_members_as_percent_of_their_mean_size": 9.5}, "HSE06 against r²SCAN+rVV10": {"on_each_member's_sign": {"agree": 3, "disagree": 0}, "on_each_pair's_order": {"agree": 3, "disagree": 0}, "mean_difference": 0.73, "mean_absolute_difference_as_percent_of_the_mean_size": 9.7, "mean_absolute_difference_in_changes_between_members_as_percent_of_their_mean_size": 9.5}}}, {"quantity": "the energy of the change from the bare film, against free HF and H2O at 0 K, in eV for each pair of charges", "methods_and_checks": ["Single points, in VASP unless another code is named, on r²SCAN+rVV10 structures that the learned potential PET-MAD searched, at 0 K with static nuclei. One-shot HSE06 is HSE06's energy and levels on r²SCAN+rVV10's orbitals, without self-consistency. It hasn't been checked against measurements. A search with twice the effort, from another seed, found a lower form, by over 0.02 J/m², in 3 of 34 films with an ending or moved ions that keep their phase. The largest gain was 0.09 J/m², or 8% of their mean surface energy. The records give the forms so found, but a film with no such start may have missed as much."], "members": [{"member": "HfO2", "r²SCAN+rVV10": -3.128, "r²SCAN": -3.035, "PBEsol": -2.765, "LDA": -3.05, "one-shot HSE06": -2.786, "HSE06": -2.779}, {"member": "ZrO2", "r²SCAN+rVV10": -2.987, "r²SCAN": -2.901, "PBEsol": -2.606, "LDA": -2.863, "one-shot HSE06": -2.648, "HSE06": -2.65}, {"member": "Hf0.5Zr0.5O2", "r²SCAN+rVV10": -3.039, "r²SCAN": -2.95, "PBEsol": -2.66, "LDA": -2.915, "one-shot HSE06": -2.679, "HSE06": -2.675}], "agreement": {"margin": 0.03, "all methods": {"on_each_member's_sign": {"agree": 3, "disagree": 0}, "on_each_pair's_order": {"agree": 2, "disagree": 0, "too_close_to_tell": 1}}, "r²SCAN against r²SCAN+rVV10": {"on_each_member's_sign": {"agree": 3, "disagree": 0}, "on_each_pair's_order": {"agree": 3, "disagree": 0}, "mean_difference": 0.0893, "mean_absolute_difference_as_percent_of_the_mean_size": 2.9, "mean_absolute_difference_in_changes_between_members_as_percent_of_their_mean_size": 5.0}, "PBEsol against r²SCAN+rVV10": {"on_each_member's_sign": {"agree": 3, "disagree": 0}, "on_each_pair's_order": {"agree": 3, "disagree": 0}, "mean_difference": 0.374, "mean_absolute_difference_as_percent_of_the_mean_size": 12.3, "mean_absolute_difference_in_changes_between_members_as_percent_of_their_mean_size": 12.8}, "LDA against r²SCAN+rVV10": {"on_each_member's_sign": {"agree": 3, "disagree": 0}, "on_each_pair's_order": {"agree": 3, "disagree": 0}, "mean_difference": 0.109, "mean_absolute_difference_as_percent_of_the_mean_size": 3.6, "mean_absolute_difference_in_changes_between_members_as_percent_of_their_mean_size": 32.6}, "one-shot HSE06 against r²SCAN+rVV10": {"on_each_member's_sign": {"agree": 3, "disagree": 0}, "on_each_pair's_order": {"agree": 3, "disagree": 0}, "mean_difference": 0.347, "mean_absolute_difference_as_percent_of_the_mean_size": 11.4, "mean_absolute_difference_in_changes_between_members_as_percent_of_their_mean_size": 14.9}, "HSE06 against r²SCAN+rVV10": {"on_each_member's_sign": {"agree": 3, "disagree": 0}, "on_each_pair's_order": {"agree": 2, "disagree": 0, "too_close_to_tell": 1}, "mean_difference": 0.35, "mean_absolute_difference_as_percent_of_the_mean_size": 11.5, "mean_absolute_difference_in_changes_between_members_as_percent_of_their_mean_size": 19.1}}}, {"quantity": "the mean surface stress, in N/m", "methods_and_checks": ["Single points, in VASP unless another code is named, on r²SCAN+rVV10 structures that the learned potential PET-MAD searched, at 0 K with static nuclei. One-shot HSE06 is HSE06's energy and levels on r²SCAN+rVV10's orbitals, without self-consistency. It hasn't been checked against measurements. A search with twice the effort, from another seed, found a lower form, by over 0.02 J/m², in 3 of 34 films with an ending or moved ions that keep their phase. The largest gain was 0.09 J/m², or 8% of their mean surface energy. The records give the forms so found, but a film with no such start may have missed as much."], "members": [{"member": "HfO2", "r²SCAN+rVV10": 3.7}, {"member": "ZrO2", "r²SCAN+rVV10": 3.52}, {"member": "Hf0.5Zr0.5O2", "r²SCAN+rVV10": 3.79}]}, {"quantity": "the vacuum's level beside the polarisation's negative face, over that beside its positive one, in eV", "methods_and_checks": ["Single points, in VASP unless another code is named, on r²SCAN+rVV10 structures that the learned potential PET-MAD searched, at 0 K with static nuclei. One-shot HSE06 is HSE06's energy and levels on r²SCAN+rVV10's orbitals, without self-consistency. It hasn't been checked against measurements. A search with twice the effort, from another seed, found a lower form, by over 0.02 J/m², in 3 of 34 films with an ending or moved ions that keep their phase. The largest gain was 0.09 J/m², or 8% of their mean surface energy. The records give the forms so found, but a film with no such start may have missed as much."], "members": [{"member": "HfO2", "r²SCAN+rVV10": -0.54, "r²SCAN": -0.55, "PBEsol": -0.5, "LDA": -0.49}, {"member": "ZrO2", "r²SCAN+rVV10": -0.32, "r²SCAN": -0.32, "PBEsol": -0.29, "LDA": -0.29}, {"member": "Hf0.5Zr0.5O2", "r²SCAN+rVV10": -0.38, "r²SCAN": -0.38, "PBEsol": -0.34, "LDA": -0.33}], "agreement": {"margin": 0.05, "all methods": {"on_each_member's_sign": {"agree": 3, "disagree": 0}, "on_each_pair's_order": {"agree": 2, "disagree": 0, "too_close_to_tell": 1}}, "r²SCAN against r²SCAN+rVV10": {"on_each_member's_sign": {"agree": 3, "disagree": 0}, "on_each_pair's_order": {"agree": 3, "disagree": 0}, "mean_difference": -0.00333, "mean_absolute_difference_as_percent_of_the_mean_size": 0.8, "mean_absolute_difference_in_changes_between_members_as_percent_of_their_mean_size": 4.5}, "PBEsol against r²SCAN+rVV10": {"on_each_member's_sign": {"agree": 3, "disagree": 0}, "on_each_pair's_order": {"agree": 2, "disagree": 0, "too_close_to_tell": 1}, "mean_difference": 0.0367, "mean_absolute_difference_as_percent_of_the_mean_size": 8.9, "mean_absolute_difference_in_changes_between_members_as_percent_of_their_mean_size": 4.5}, "LDA against r²SCAN+rVV10": {"on_each_member's_sign": {"agree": 3, "disagree": 0}, "on_each_pair's_order": {"agree": 2, "disagree": 0, "too_close_to_tell": 1}, "mean_difference": 0.0433, "mean_absolute_difference_as_percent_of_the_mean_size": 10.5, "mean_absolute_difference_in_changes_between_members_as_percent_of_their_mean_size": 9.1}}}, {"quantity": "the polar shift in the film's middle, as a percentage of the crystal's", "methods_and_checks": ["Single points, in VASP unless another code is named, on r²SCAN+rVV10 structures that the learned potential PET-MAD searched, at 0 K with static nuclei. One-shot HSE06 is HSE06's energy and levels on r²SCAN+rVV10's orbitals, without self-consistency. It hasn't been checked against measurements. A search with twice the effort, from another seed, found a lower form, by over 0.02 J/m², in 3 of 34 films with an ending or moved ions that keep their phase. The largest gain was 0.09 J/m², or 8% of their mean surface energy. The records give the forms so found, but a film with no such start may have missed as much."], "members": [{"member": "HfO2", "r²SCAN+rVV10": 99.0}, {"member": "ZrO2", "r²SCAN+rVV10": 100.0}, {"member": "Hf0.5Zr0.5O2", "r²SCAN+rVV10": 101.0}]}]}